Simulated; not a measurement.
{"formula": "Ti3Nb3Ge2Si", "space_group": "P-62m", "property": "plasma frequency and Fermi velocity", "method": {"name": "r²SCAN", "program": "The DFT code and BoltzTraP2 26.3.1", "known_error": "In our tests on 28 metals, its plasma frequencies missed the measured ones by 13% in the median and were mostly too high, most of all in the magnets Fe and FeSn, at 1.7 and 2.6 times the measured."}, "notes": ["BoltzTraP2 interpolated the bands from 312 irreducible k-points. The sums over the Fermi surface are at 300 K, without spin–orbit coupling. The plasma frequency is Drude's, unscreened. All electrons are taken to have one mean free path λ, which isn't calculated. Correlations that make electrons heavier are left out."], "structure": {"cell": {"a": 6.837, "c": 3.609}, "sites": [["Ti", "3f", 0.2494, 0, 0], ["Nb", "3g", 0.5891, 0, 0.5], ["Ge", "2c", "1/3", "2/3", 0], ["Si", "1b", 0, 0, 0.5]], "relaxed_in": "r²SCAN", "starting_structure": "a calculated one from the Open Quantum Materials Database"}, "values": {"plasma_frequency_eV": 2.03, "rms_fermi_velocity_1e5_m_per_s": 2.27, "resistivity_times_mean_free_path_1e-16_ohm_m2": 28.5, "lowest_plasma_frequency_eV": 1.65, "highest_plasma_frequency_eV": 2.2, "resistivity_times_mean_free_path_along_best_axis_1e-16_ohm_m2": 24.6, "resistivity_times_mean_free_path_along_worst_axis_1e-16_ohm_m2": 41.5}, "ground_state": {"method": "r²SCAN", "program": "dft", "energy_above_hull_meV_per_atom": 6, "magnetic_order": "none"}, "notes_on_the_results": {"notes": ["The plasma frequency is 2.20 eV in the ab plane and 1.65 along c, with a root mean square of 2.03. On their own k-mesh, these sums have 0.50 states per eV and atom at the Fermi level.", "The resistivity times λ is 24.6 × 10⁻¹⁶ Ω m² in the ab plane and 41.5 along c, with a harmonic mean of 28.5."]}, "run_times": {"this_property": ["r²SCAN single point with band energies, 2 runs (9 atoms, 396 k-points): 17 s (bands at 56 k-points) and 22 s (bands at 140 k-points) on 4 vCPUs (AMD EPYC).", "r²SCAN single point with band energies, 3 runs (9 atoms, 396 k-points): from 12 s (bands at 312 k-points) to 15 s (bands at 320 k-points) on 16 vCPUs (AMD EPYC), summing to 40 s.", "BoltzTraP2, band interpolation and Boltzmann transport, 3 runs (9 atoms, 6 bands): from 4 s (56 irreducible k-points) to 6 s (312 irreducible k-points) on 4 vCPUs (AMD EPYC), summing to 15 s.", "Together these used 14 vCPU-minutes."]}}